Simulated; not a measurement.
{"formula": "V4CSe5", "space_group": "C2/m", "property": "relaxed structure and formation energy", "method": {"name": "r²SCAN", "program": "dft", "known_error": "On layered and molecular crystals in our tests, it missed measured formation enthalpies by 0.09 eV per atom on average, and without dispersion forces made volumes 4% too large. Its competing phases and elements may have used any of our builds. Put on one zero, their energies agreed within 0.13 meV per atom in nine of ten, but about one magnetic run in fifty ended in another state."}, "notes": ["A learned potential took the relaxation's first steps, and DFT finished it. No distortion of lower symmetry was looked for, except any that an order of spins or orbitals brings, so the crystal may be unstable against one.", "The hull is built from a list of measured and predicted phases of these elements, in the same method. Most of those were relaxed by a learned potential and then loosely by DFT, which in a few left the potential's cell as it was.", "In our tests the cohesive energies of 22 transition metals missed by 0.4 eV per atom on average, and a compound carries its elements' errors in proportion.", "The states at the Fermi level are averaged over about 0.1 eV.", "A label such as V1 counts that element's sites, in the structure's order.", "The formation energy is relative to bcc V, graphite and trigonal Se.", "Our list of phases has no other structure of this formula, so none was compared.", "Without a U, r²SCAN can turn an insulating sulfide or selenide with moments into a metal, as r²SCAN did GaV₄S₈ in our tests, though most such metals had no gap in HSE06 either.", "r²SCAN can give a metal moments that are too large, or that the real one lacks, and can choose the wrong order."], "structure": {"cell": {"a": 15.929, "b": 3.331, "c": 6.926, "beta": 102.7}, "sites": [["V", "4i", 0.124, 0, 0.0642], ["V", "4i", 0.4994, 0, 0.2055], ["C", "2a", 0, 0, 0], ["Se", "2c", 0, 0, 0.5], ["Se", "4i", 0.3384, 0, 0.1625], ["Se", "4i", 0.3422, 0, 0.6725]], "relaxed_in": "r²SCAN", "before_relaxation": {"source": "a calculated one from the Alexandria database", "space_group": "C2/m", "cell": {"a": 15.431, "b": 3.261, "c": 6.964, "beta": 102.89}, "sites": [["V", "4i", 0.131, 0, 0.0689], ["V", "4i", 0.4979, 0, 0.1934], ["C", "2a", 0, 0, 0], ["Se", "2c", 0, 0, 0.5], ["Se", "4i", 0.3317, 0, 0.1663], ["Se", "4i", 0.3419, 0, 0.6612]]}}, "values": {"formation_energy_eV_per_atom": -0.765, "energy_above_hull_meV_per_atom": 181, "cohesive_energy_eV_per_atom": 4.66, "band_gap_eV": 0.0, "states_at_fermi_level_per_eV_per_atom": 0.25, "unenhanced_sommerfeld_coefficient_mJ_per_K2_per_mol_of_atoms": 0.59, "density_g_per_cm3": 5.66, "volume_Å3_per_atom": 17.92, "magnetic_order": "antiferromagnetic", "kind_of_order_is_decided_in_this_method": true, "net_moment_μB_per_formula_unit": 0.0, "dimensions_of_bonding": 2, "is_polar": false, "nearest_neighbours_Å": {"V–C": 1.93, "V–Se": 2.44}, "neighbours": {"V1": "1 C at 1.93 Å, 5 Se (2 at 2.44, 2 at 2.45 and 1 at 3.33 Å) and 4 V at 2.92 Å [VCSe₄ square pyramid; 2 more Se at 3.95 to 3.97 Å]", "V2": "2 C at 2.19 Å (99° apart), 4 Se (1 at 2.48, 1 at 2.52 and 2 at 2.63 Å) and 5 V (1 at 2.85 and 4 at 2.92 Å) [VC₂Se₄ octahedron, angles 79 to 99°]", "C": "6 V (2 at 1.93 and 4 at 2.19 Å, the nearest two 180° apart)", "Se1": "4 V at 2.63 Å", "Se2": "4 V (2 at 2.45, 1 at 2.52 and 1 at 3.33 Å)", "Se3": "3 V (2 at 2.44 and 1 at 2.48 Å)"}, "lowest_mixture_of_other_formulas": [{"formula": "V3Se4", "space_group": "C2/m", "share_of_atoms": 0.875, "formation_energy_eV_per_atom": -1.047, "structure_is_from": "the Materials Project"}, {"formula": "C", "share_of_atoms": 0.079}, {"formula": "V6C5", "space_group": "P3_112", "share_of_atoms": 0.046, "formation_energy_eV_per_atom": -0.662, "structure_is_from": "the Materials Project"}], "energy_above_that_mixture_meV_per_atom": 181}, "notes_on_the_results": {"notes": ["Through its 1 C and 5 Se, V1 shares edges with 8 V, and corners with 2 V (V–C/Se–V 175 to 180°). Through its 2 C and 4 Se, V2 shares edges with 8 V, and corners with 5 V (V–C/Se–V 175 to 180°).", "The strongest bonds, judged by their lengths, form layers, and the shortest contact between those is V–Se at 3.33 Å.", "It has no gap, as the valence and conduction bands overlap, by at least 0.25 eV."]}, "run_times": {"relaxation_and_ground_state": ["The learned potential PET-OMat, first guess at the structure, which DFT may not use (10 atoms): 9 s on 4 vCPUs (AMD EPYC).", "r²SCAN single point, 3 runs (10 atoms): from 11 s (225 k-points, light settings) to 20 s (60 k-points, spin-polarised) on 4 vCPUs (AMD EPYC), summing to 44 s.", "r²SCAN single point, 25 runs (spin-polarised): from 8 s (10 atoms, 192 k-points, light settings) to 32 s (20 atoms, 120 k-points, light settings) on 16 vCPUs (AMD EPYC), summing to 7.0 min.", "r²SCAN relaxation, 7 runs (10 atoms, spin-polarised): from 32 s (240 k-points, 8 steps) to 1.7 min (240 k-points, 15 steps) on 16 vCPUs (AMD EPYC), summing to 6.7 min.", "r²SCAN single point with band energies, 3 runs (10 atoms, 525 k-points, spin-polarised): from 33 s (bands at 20 k-points) to 60 s (bands at 348 k-points) on 16 vCPUs (AMD EPYC), summing to 2.2 min.", "Together these used 4.3 vCPU-hours."]}}